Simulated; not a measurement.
{"title": "GeH₂(g) + Cl* → GeH₂Cl*, at a surface Ge atom on Cl-covered Ge(111)", "sort": "insertion in a surface bond", "process": "epitaxy on Ge from the vapour, or its doping, pretreatment or contamination", "equation": "GeH₂(g) + Cl* → GeH₂Cl*", "surface": "Cl-covered Ge(111): unreconstructed. Each dangling bond bears Cl. The site is a surface Ge atom. In the equation, * marks a group on the surface.", "molecules": ["germylene"], "series": [{"series": "insertion in a surface bond, as the reaction changes (crystal: Ge; face: (111); cover of the other sites: Cl; at a surface Ge atom)", "what_changes": "the reaction", "here": "GeH₂(g) + Cl* → GeH₂Cl*"}, {"series": "insertion in a surface bond, as the crystal changes (reaction: GeH₂(g) + Cl* → GeH₂Cl*; face: (111); cover of the other sites: Cl)", "what_changes": "the crystal", "here": "Ge, at a surface Ge atom"}, {"series": "insertion in a surface bond, as the face changes (reaction: GeH₂(g) + Cl* → GeH₂Cl*; crystal: Ge; cover of the other sites: Cl; at a surface Ge atom)", "what_changes": "the face", "here": "(111)"}], "method": {"slab": "The slab has 8 atomic layers, and was built at the bulk's r²SCAN+rVV10 lattice constants. Its lowest two layers are held, as is the underside's ending of H. The top's reconstruction and cover were chosen, and weren't tested against others. For this record DFT relaxed all but the 27 held atoms of the slab's 90 (Ge₇₂H₉Cl₉), in a periodic cell of 12.00 by 12.00 Å at 120° (1.25 nm²) that is 30 Å high.", "dft": "Plane-wave PAW DFT in our DFT code, with a cutoff of 510 eV (around which the plane waves fade out), a 2×2 mesh of k-points shifted from Γ by 0.5 and 0.5 of a step, Gaussian smearing of 0.02 eV and a dipole correction. Each gas is one molecule in a box, at the same cutoff. Structures were converged on r²SCAN+rVV10's own forces, to 0.03 eV/Å unless a doubt says otherwise, by our optimiser, in which a learned potential only chooses the next point. Each energy is then a single point with a search for lower electronic states, magnetic ones included. The values in HSE06-D3(BJ), rev-vdW-DF2 and RPBE are such single points on r²SCAN+rVV10's structures, and not those methods' own minima or saddles. RPBE has no dispersion term, so can put a state that dispersion binds, as it does a large adsorbed molecule, far too high.", "search": "Paths were searched with the potential PET-MAD (PET-MAD-S 1.6, learned from r²SCAN without spin), with D3(BJ) added. From 1 choice of reacting atoms it relaxed 288 poses with the bonds half made, tried to climb from 7 of them to saddles, and drove the bonds from 30 other starts, and found 3 paths, repeats included. 2 of the lowest paths were then tried in DFT. The record gives one that runs downhill from the gas if there is one, and otherwise the lowest, preferring those without side reactions. Each saddle has a negative curvature in DFT, and was followed down on both sides. A lower path, or another reaction altogether, may exist. Any barrier between the gas and the path's start wasn't searched for in DFT.", "clusters": "A value “on a cluster” is the slab's in HSE06-D3(BJ), plus the named method's less HSE06-D3(BJ)'s on H22Cl2Ge14, which is cut from each structure around the reacting atoms, with H on its 20 cut bonds. A gas is its own cluster. Those runs are our DFT code's, all-electron and scalar-relativistic, with the functionals in x2c-TZVPPall with added diffuse functions, and with no counterpoise correction. Whatever the cluster leaves out, such as most of a molecule's binding by dispersion, stays the hybrid's. As a test of the cut, the change from r²SCAN+rVV10 to HSE06-D3(BJ) in the barrier differs by 0.02 eV between cluster and slab, or 6% of that value.", "zero_point_terms": "They are harmonic, from the vibrations of 8 atoms at and around the reacting bonds, with all the others held. Each is for r²SCAN+rVV10's own states, and needn't suit a method whose value is between others. ", "warnings": "The optimiser's points go through the program's interface for dynamics, which can warn of a trajectory's energy whenever the search jumps to an unrelated structure. A real change of electronic state at a given structure shows against its single point, and is then listed as a doubt."}, "known_errors": ["This sort of step hasn't been checked against measurements. Where 17 of our saddles' energies from the gas were set against experiments, mostly for small molecules on silicon and metals, r²SCAN+rVV10 was off by 0.38 eV on average (70% of their mean size), and too low in 16. On the same structures the error was 0.30 eV (55%) in rev-vdW-DF2, 0.28 eV (51%) in RPBE.", "In 94 random steps of this kind, a second search with two to four times the tries found a path more than 0.1 eV lower, or one with no barrier, in 6, where barriers averaged 1.0 eV. Six slower ones hadn't ended, and neither search can find a mechanism that wasn't among its routes.", "On our structures, mostly of non-metals, VASP's single points repeated 133 of r²SCAN+rVV10's barriers to 0.008 eV on average (1% of their mean size), and 159 reaction energies to 0.012 eV (1%). A finer k-mesh moved such values by under 0.01 eV on average (under 1%), and by 0.17 eV at most.", "Energies are electronic ones, extrapolated to no smearing, with no zero-point, thermal or entropy terms and no spin–orbit coupling. They hold for this slab and coverage, and the slab's size wasn't varied for this case."], "doubts": ["Some of these results are doubtful; see the notes after them."], "reacting_bonds": {"site_and_mechanism": "the Ge atom enters the Ge–Cl bond", "bonds_to_form": ["Ge91–Ge5", "Ge91–Cl89"], "bonds_to_break": ["Ge5–Cl89"]}, "outcome": "One saddle was found on the path.", "values": [{"quantity": "barrier", "definition": "The energy of the saddle less that of the path's start.", "eV": {"r²SCAN+rVV10": 0.36, "HSE06-D3(BJ)": 0.37, "rev-vdW-DF2": 0.44, "RPBE": 0.49, "ωB97M-V on a cluster": 0.29}, "agreement": "The slab's 3 methods with dispersion span 0.08 eV, or 22% of r²SCAN+rVV10's value.", "zero_point_term_to_add_eV": {"r²SCAN+rVV10": -0.03}}, {"quantity": "saddle's energy from the gas", "definition": "The energy of the saddle less that of the reactants apart. It's negative where the saddle lies below the gas's level.", "eV": {"r²SCAN+rVV10": -0.59, "HSE06-D3(BJ)": -0.6, "rev-vdW-DF2": -0.52, "RPBE": 0.3, "ωB97M-V on a cluster": -0.36}, "agreement": "The slab's 3 methods with dispersion agree on the sign, and span 0.08 eV, or 14% of r²SCAN+rVV10's value. RPBE, without dispersion, has the opposite sign to r²SCAN+rVV10.", "zero_point_term_to_add_eV": {"r²SCAN+rVV10": 0.11}}, {"quantity": "reverse barrier", "definition": "The energy of the saddle less that of the path's end.", "eV": {"r²SCAN+rVV10": 1.77, "HSE06-D3(BJ)": 1.79, "rev-vdW-DF2": 1.55, "RPBE": 1.87, "ωB97M-V on a cluster": 1.78}, "agreement": "The slab's 3 methods with dispersion span 0.24 eV, or 14% of r²SCAN+rVV10's value.", "zero_point_term_to_add_eV": {"r²SCAN+rVV10": -0.05}}, {"quantity": "adsorption energy", "definition": "The energy of the path's start less that of the reactants apart. It's negative where the gas binds. The value includes a change of the surface's own, in which Ge14–Ge23 parted. Only places near the reacting sites were searched.", "eV": {"r²SCAN+rVV10": -0.95, "HSE06-D3(BJ)": -0.97, "rev-vdW-DF2": -0.96, "RPBE": -0.2, "ωB97M-V on a cluster": -0.65}, "agreement": "The slab's 3 methods with dispersion agree on the sign, and span 0.02 eV, or 2% of r²SCAN+rVV10's value. RPBE, without dispersion, has the same sign as r²SCAN+rVV10.", "zero_point_term_to_add_eV": {"r²SCAN+rVV10": 0.14}}, {"quantity": "reaction energy", "definition": "The energy of the path's end less that of the reactants apart. It's negative where the step releases energy. The product is the minimum in which this path ends, and may not be the lowest.", "eV": {"r²SCAN+rVV10": -2.35, "HSE06-D3(BJ)": -2.39, "rev-vdW-DF2": -2.07, "RPBE": -1.57, "ωB97M-V on a cluster": -2.13}, "agreement": "The slab's 3 methods with dispersion agree on the sign, and span 0.32 eV, or 14% of r²SCAN+rVV10's value. RPBE, without dispersion, has the same sign as r²SCAN+rVV10.", "zero_point_term_to_add_eV": {"r²SCAN+rVV10": 0.16}}], "rate_constants": {"about": "log₁₀ of rates in s⁻¹ over one saddle at one site, by harmonic transition-state theory. Each takes its method's energies, and r²SCAN+rVV10's quantum vibrations of the atoms that the zero-point terms cover, with those under 50 cm⁻¹ raised to that. The spread is that of the methods with dispersion. It isn't the whole error, since tunnelling, other paths, anharmonic motion and the other atoms' entropy are left out. None is given where a barrier is too low for the theory, or from a molecule that the method binds by under 3kT. They haven't been checked against measurements, and aren't rates of growth or etching.", "tables": [{"of": "From the gas over the saddle. It's for a free site and an ideal gas at 1 Torr, and holds while adsorbed molecules mostly desorb again. None is given where they would mostly fill the site. ", "rates": [{"celsius": 300, "log10_per_second": {"r²SCAN+rVV10": null, "HSE06-D3(BJ)": null, "rev-vdW-DF2": 4.7, "RPBE": -2.5, "ωB97M-V on a cluster": 3.3}}, {"celsius": 400, "log10_per_second": {"r²SCAN+rVV10": null, "HSE06-D3(BJ)": null, "rev-vdW-DF2": 4.2, "RPBE": -1.9, "ωB97M-V on a cluster": 3.0}}, {"celsius": 500, "log10_per_second": {"r²SCAN+rVV10": 4.3, "HSE06-D3(BJ)": 4.3, "rev-vdW-DF2": 3.8, "RPBE": -1.5, "ωB97M-V on a cluster": 2.8}, "spread_in_decades": 1.5}]}, {"of": "From the path's start over the saddle. The molecule can desorb instead, so this doesn't rank gases by how readily they react. ", "rates": [{"celsius": 300, "log10_per_second": {"r²SCAN+rVV10": 9.6, "HSE06-D3(BJ)": 9.5, "rev-vdW-DF2": 8.9, "RPBE": null, "ωB97M-V on a cluster": 10.2}, "spread_in_decades": 1.3}, {"celsius": 400, "log10_per_second": {"r²SCAN+rVV10": 10.0, "HSE06-D3(BJ)": 9.9, "rev-vdW-DF2": 9.5, "RPBE": null, "ωB97M-V on a cluster": 10.6}, "spread_in_decades": 1.1}, {"celsius": 500, "log10_per_second": {"r²SCAN+rVV10": 10.4, "HSE06-D3(BJ)": 10.3, "rev-vdW-DF2": 9.9, "RPBE": null, "ωB97M-V on a cluster": 10.8}, "spread_in_decades": 0.9}]}, {"of": "Backwards from the path's end over the saddle. ", "rates": [{"celsius": 300, "log10_per_second": {"r²SCAN+rVV10": -2.8, "HSE06-D3(BJ)": -3.0, "rev-vdW-DF2": -0.9, "RPBE": -3.7, "ωB97M-V on a cluster": -2.8}, "spread_in_decades": 2.1}, {"celsius": 400, "log10_per_second": {"r²SCAN+rVV10": -0.5, "HSE06-D3(BJ)": -0.7, "rev-vdW-DF2": 1.1, "RPBE": -1.2, "ωB97M-V on a cluster": -0.6}, "spread_in_decades": 1.8}, {"celsius": 500, "log10_per_second": {"r²SCAN+rVV10": 1.2, "HSE06-D3(BJ)": 1.0, "rev-vdW-DF2": 2.6, "RPBE": 0.5, "ωB97M-V on a cluster": 1.1}, "spread_in_decades": 1.6}]}]}, "notes": ["The first search's path had its top at -0.31 eV from the reactants apart in r²SCAN+rVV10, and a saddle at which none of the step's bonds was clearly changing. So the search was repeated from another seed. This record gives the second path. The first's last energy is -2.35 eV."], "states": {"about": "All of these are r²SCAN+rVV10's, unless a key names another method. An atom's number is its place in the cell, and a bonded neighbour is any atom within about 1.3 times the sum of the covalent radii, which at a saddle can be a mere contact. Energies count from the surface before the step, with any arriving gas far away. An imaginary wavenumber is from DFT's curvature along a direction that the optimiser's model gave, so its size is a lower limit. Stiff vibrations are the harmonic ones above 1300 cm⁻¹, of the atoms around the reacting bonds alone. Bader's charges are left out where their basins were doubtful, and on a slab with covalent bonds between like atoms, where their signs can mislead. Löwdin's are on another scale, and are too positive by the electrons that their orbitals miss, as their mean shows. A slab's gap and edges are those of the whole thin slab at its k-points, surface states and underside included, so they aren't the material's own. Those points omit Γ, so they can overstate even the slab's gap, and serve only to compare states. Where a molecule has no bound empty level, its LUMO is a state of its box. The dipole is the whole cell's, and is positive where its positive end is on top.", "in_order": [{"state": "the surface before the step", "is": "a minimum", "lengths_Å": {"Ge5–Cl89": 2.15}, "bonded_neighbours_Å": {"Ge5": "Cl89 2.15, Ge18 2.44, Ge14 2.44, Ge17 2.44", "Cl89": "Ge5 2.15"}, "loewdin_charges_e": {"Ge5": 0.34, "Cl89": -0.19, "mean of all atoms": 0.03}, "gap_eV": {"r²SCAN+rVV10": 1.17, "HSE06-D3(BJ)": 1.54}, "band_edges_from_the_vacuum_eV": {"r²SCAN+rVV10": {"highest_filled": -6.24, "lowest_empty": -5.07}, "HSE06-D3(BJ)": {"highest_filled": -6.49, "lowest_empty": -4.95}}, "dipole_e_Å": -1.17}, {"state": "the arriving gas", "is": "a molecule of GeH₂", "stiff_vibrations_per_cm": [1905, 1916], "bonded_neighbours_Å": {"Ge91": "H92 1.59, H93 1.59"}, "loewdin_charges_e": {"Ge91": 0.25, "mean of all atoms": 0.04}, "homo_lumo_gap_eV": {"r²SCAN+rVV10": 2.47, "HSE06-D3(BJ)": 3.18}}, {"state": "the path's start", "is": "a minimum", "energy_eV": -0.95, "lengths_Å": {"Ge91–Ge5": 3.43, "Ge91–Cl89": 2.62, "Ge5–Cl89": 2.28}, "stiff_vibrations_per_cm": [2119, 2181], "bonded_neighbours_Å": {"Ge5": "Cl89 2.28, Ge14 2.42, Ge17 2.42, Ge18 2.44", "Cl89": "Ge5 2.28, Ge91 2.62", "Ge91": "H93 1.52, H92 1.53, Ge14 2.51, Cl82 2.57, Cl89 2.62"}, "loewdin_charges_e": {"Ge5": 0.28, "Cl89": -0.16, "Ge91": 0.41, "mean of all atoms": 0.03}, "gap_eV": {"r²SCAN+rVV10": 1.16, "HSE06-D3(BJ)": 1.51}, "dipole_e_Å": -0.71, "other_bonds_since_the_reactants": "Ge14–Ge91 and Cl82–Ge91 formed, and Ge14–Ge23 parted"}, {"state": "the saddle", "is": "a saddle", "energy_eV": -0.59, "lengths_Å": {"Ge91–Ge5": 3.23, "Ge91–Cl89": 2.62, "Ge5–Cl89": 2.23}, "angles_deg": {"Cl89–Ge5–Ge91": 54, "Ge5–Cl89–Ge91": 83}, "imaginary_wavenumber_per_cm": 58, "stiff_vibrations_per_cm": [2014, 2046], "bonded_neighbours_Å": {"Ge5": "Cl89 2.23, Ge14 2.43, Ge17 2.43, Ge18 2.43", "Cl89": "Ge5 2.23, Ge91 2.62", "Ge91": "H93 1.55, H92 1.55, Cl89 2.62, Cl82 2.63"}, "loewdin_charges_e": {"Ge5": 0.32, "Cl89": -0.12, "Ge91": 0.1, "mean of all atoms": 0.03}, "gap_eV": {"r²SCAN+rVV10": 1.01, "HSE06-D3(BJ)": 1.36}, "dipole_e_Å": -1.05, "other_bonds_since_the_reactants": "Cl82–Ge91 formed"}, {"state": "the path's end", "is": "a minimum", "energy_eV": -2.35, "lengths_Å": {"Ge91–Ge5": 2.48, "Ge91–Cl89": 2.14, "Ge5–Cl89": 3.87}, "stiff_vibrations_per_cm": [2173, 2209], "bonded_neighbours_Å": {"Ge5": "Ge18 2.45, Ge14 2.45, Ge17 2.46, Ge91 2.48", "Cl89": "Ge91 2.14", "Ge91": "H92 1.52, H93 1.52, Cl89 2.14, Ge5 2.48"}, "loewdin_charges_e": {"Ge5": 0.01, "Cl89": -0.23, "Ge91": 0.54, "mean of all atoms": 0.03}, "gap_eV": {"r²SCAN+rVV10": 1.2, "HSE06-D3(BJ)": 1.56}, "dipole_e_Å": -1.08}]}, "structures": {"about": "Positions in Å of the reacting groups and the atoms that hold them, with the vacuum along +z. The slab is periodic in its plane, so two bonded atoms may be printed a cell apart. The minima and saddles are r²SCAN+rVV10's.", "the path's start": "Ge5 1.97 5.91 18.11; Ge14 2.08 3.50 18.34; Ge17 -0.03 6.95 17.24; Ge18 4.02 6.95 17.30; Cl82 4.25 1.82 20.36; Cl89 1.72 6.23 20.36; Ge91 2.69 3.83 20.74; H92 1.92 3.38 21.98; H93 3.96 4.58 21.13", "the saddle": "Ge5 2.00 5.86 18.11; Ge14 2.06 3.49 17.59; Ge17 0.00 6.95 17.26; Ge18 4.04 6.95 17.35; Cl82 4.33 1.78 20.27; Cl89 1.72 6.29 20.27; Ge91 3.13 4.09 20.56; H92 2.00 3.44 21.41; H93 4.05 4.63 21.68", "the path's end": "Ge5 2.02 5.76 18.33; Ge14 1.99 3.51 17.35; Ge17 0.06 6.91 17.40; Ge18 3.97 6.88 17.36; Cl82 3.97 2.37 20.23; Cl89 1.32 7.01 21.92; Ge91 2.19 5.42 20.78; H92 1.41 4.17 21.11; H93 3.67 5.39 21.12"}, "notes_on_the_results": {"doubts": ["By the path's start, Ge14–Ge23 parted too. The equation doesn't show that, and the energies include it.", "At the saddle none of the step's own bonds is clearly forming or breaking: each is either well beyond a bond's length or little changed by the unstable mode, in which H92 moves most. So it's either a very loose saddle or that of another motion on the way, such as a group's turning. Values that rest on it are this path's, and a better path may lie lower."]}, "run_times": ["relaxations with the learned potential PET-MAD and D3(BJ) (90 atoms): 25 s on 8 vCPUs (AMD EPYC).", "search for the step's paths with the learned potential PET-MAD and D3(BJ), 2 runs (93 atoms): 4,335 to 5,215 s each on 16 vCPUs (AMD EPYC).", "r²SCAN+rVV10 relaxation in our DFT code, with the learned potential PET-MAD choosing the steps, 7 runs (90 to 93 atoms): 93 to 316 s each on 16 vCPUs (AMD EPYC, AMD EPYC 9755, Intel Xeon).", "r²SCAN+rVV10 single point in our DFT code, with a search for lower electronic states, 16 runs (90 to 93 atoms): 153 to 1,012 s each on 16 vCPUs (AMD EPYC, Intel Xeon).", "r²SCAN+rVV10 relaxation of a molecule in our DFT code, with the learned potential PET-MAD choosing the steps (3 atoms): 18 s on 8 vCPUs (AMD EPYC).", "r²SCAN+rVV10 single point of a molecule in our DFT code, with a search for lower electronic states (3 atoms): 21 s on 8 vCPUs (AMD EPYC).", "r²SCAN+rVV10 search for saddles and their ends in our DFT code, with the learned potential PET-MAD choosing the steps, 2 runs (93 atoms): 2,186 to 2,764 s each on 16 vCPUs (Intel Xeon).", "rev-vdW-DF2 single point of a molecule in our DFT code, with a search for lower electronic states (3 atoms): 18 s on 8 vCPUs (AMD EPYC).", "RPBE single point of a molecule in our DFT code, with a search for lower electronic states (3 atoms): 14 s on 8 vCPUs (AMD EPYC).", "HSE06-D3(BJ) single point of a molecule in our DFT code, with a search for lower electronic states (3 atoms): 18 s on 8 vCPUs (AMD EPYC).", "rev-vdW-DF2 single point in our DFT code, with a search for lower electronic states, 2 runs (90 to 93 atoms): 210 to 496 s each on 16 vCPUs (Intel Xeon).", "RPBE single point in our DFT code, with a search for lower electronic states, 2 runs (90 to 93 atoms): 135 to 189 s each on 16 vCPUs (AMD EPYC, Intel Xeon).", "HSE06-D3(BJ) single point in our DFT code, with a search for lower electronic states, 2 runs (90 to 93 atoms): 1,188 to 1,581 s each on 16 vCPUs (AMD EPYC 9755, Intel Xeon).", "rev-vdW-DF2 single points on 5 structures in our DFT code, with a search for lower electronic states (93 atoms): 1,432 s on 16 vCPUs (Intel Xeon).", "RPBE single points on 5 structures in our DFT code, with a search for lower electronic states (93 atoms): 611 s on 16 vCPUs (AMD EPYC).", "HSE06-D3(BJ) single points on 5 structures in our DFT code, with a search for lower electronic states (93 atoms): 4,453 s on 16 vCPUs (AMD EPYC).", "r²SCAN+rVV10 force constants by finite differences in our DFT code, 10 runs (90 to 93 atoms): 599 to 2,657 s each on 16 vCPUs (AMD EPYC, AMD EPYC 9755, Intel Xeon, Intel Xeon 6975P-C).", "r²SCAN+rVV10 force constants by finite differences in our DFT code (3 atoms): 59 s on 8 vCPUs (Intel Xeon).", "rev-vdW-DF2 single points on 3 structures in our DFT code, with a search for lower electronic states (93 atoms): 666 s on 16 vCPUs (AMD EPYC).", "RPBE single points on 3 structures in our DFT code, with a search for lower electronic states (93 atoms): 400 s on 16 vCPUs (AMD EPYC).", "HSE06-D3(BJ) single points on 3 structures in our DFT code, with a search for lower electronic states (93 atoms): 4,593 s on 16 vCPUs (Intel Xeon 6975P-C).", "single points of a molecule or a capped cluster in HSE06-D3(BJ), ωB97M-V, r²SCAN+rVV10, in a triple-zeta basis, in our DFT code, 4 runs (35 to 38 atoms): 42 to 190 s each on 16 vCPUs (AMD EPYC, Intel Xeon).", "single points of a molecule or a capped cluster in HSE06-D3(BJ), ωB97M-V, r²SCAN+rVV10, in a triple-zeta basis, in our DFT code (3 atoms): 6 s on 8 vCPUs (Intel Xeon)."]}